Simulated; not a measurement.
{"formula": "Sn", "space_group": "I4/mmm", "property": "band gap", "method": {"name": "HSE06, without phonons or spin–orbit coupling", "program": "dft", "known_error": "In our tests HSE06 closed several narrow gaps, of up to 0.3 eV, and an optical one of 0.75 eV. A zero can also be false where the real crystal has a lower symmetry."}, "notes": ["The remaining notes are on the crystal's structure and ground state.", "A real form can lie above another if it is made at high pressure or temperature. DFT can also misrank two forms, as r²SCAN puts rutile above anatase, and hcp Co above bcc.", "r²SCAN puts grey tin, the reference for Sn, about 0.1 eV per atom too far below white tin, the metal (against the real difference in Mehl et al., arXiv:2010.07168). So a metal's formation energy can be about 0.1 eV too high for each Sn atom, as our fit to measured intermetallics also finds, with a wide scatter. That changes its energy above the hull only where elemental Sn is a competing phase."], "caution": "The crystal's structure or ground state is in some doubt; see the notes after the results.", "values": {"band_gap_eV": 0.0, "band_gap_with_spin_orbit_eV": null}, "measured": ["Measured on Sn (α (gray tin), Fd-3m): band gap 0.0 eV (zero-gap).", "Measured on Sn (α): band gap 0.0 eV (300 K, direct).", "Measured on Sn (α, Fd-3m): band gap 0.0 eV (0 K)."], "structure": {"cell": {"a": 4.056, "c": 3.31}, "sites": [["Sn", "2a", 0, 0, 0]], "relaxed_in": "r²SCAN", "starting_structure": "a calculated one from the Open Quantum Materials Database"}, "ground_state": {"method": "r²SCAN", "program": "dft", "energy_above_hull_meV_per_atom": 230, "band_gap_eV": 0.0, "band_gap_with_spin_orbit_eV": 0.0, "magnetic_order": "none"}, "notes_on_the_results": {"notes": ["HSE06 with spin–orbit coupling wasn't run, since so plain a metal would have no gap with it either.", "The remaining notes are on the crystal's structure and ground state.", "Another structure of this formula, a measured one (COD 9008568) in space group Fd-3m, lies 230 meV per atom below the crystal."]}, "run_times": {"this_property": ["HSE06 single point with band energies (1 atom, 8×8×8 k-mesh, bands at 6 k-points): 7 s on 16 vCPUs (Intel Xeon)."]}}